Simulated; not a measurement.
{"formula": "CoPt3", "space_group": "Pm-3m", "property": "relaxed structure and ground state", "method": {"name": "MS2", "program": "VASP 6.6.1", "in_general": "The crystal is relaxed with density functional theory in VASP, a plane-wave PAW code, using MS2, a meta-GGA functional, with spin. DFT starts from a learned potential's guess (PET-MAD or PET-OMat) where that lies near the starting structure, and from the starting structure too where the guess goes far. A few collinear magnetic orders are tried wherever a moment survives, and the relaxation keeps the starting symmetry unless such an order lowers it. All this is at 0 K, for perfectly ordered crystals, without zero-point energy, spin–orbit coupling, a Hubbard U or long-range dispersion forces. VASP gives the energies, forces and stresses, and our own optimiser moves the atoms and the cell, with the stress corrected for the finite cutoff. In our tests, runs on one structure settled in states up to 0.17 eV per atom apart, and volumes were up to 8% too small.", "caveats": ["In our tests on magnetic metals, MS2's runs in VASP on one structure settled in states up to 0.17 eV per atom apart."]}, "caution": "Some of these results are doubtful; see the notes after them.", "structure": {"cell": {"a": 3.843}, "sites": [["Co", "1a", 0, 0, 0], ["Pt", "3c", 0, 0.5, 0.5]], "relaxed_in": "MS2", "starting_structure": "a measured one from the Crystallography Open Database", "before_relaxation": {"space_group": "Pm-3m", "cell": {"a": 3.831}, "sites": [["Co", "1a", 0, 0, 0], ["Pt", "3c", 0, 0.5, 0.5]]}}, "values": {"volume_Å3_per_atom": 14.19, "density_g_per_cm3": 18.85, "formation_energy_eV_per_atom": -0.173, "band_gap_eV": 0.0, "magnetic_order": "ferromagnetic", "net_spin_moment_μB_per_formula_unit": 2.72, "largest_atomic_spin_moment_μB": 2.22}, "measured": ["Measured at an unlisted temperature: a = 3.831 Å (Geisler and Martin, Journal of Applied Physics 23, 375, 1952; COD 1524398). The relaxed volume is 0.9% larger."], "notes_on_the_results": {"notes": ["Relaxed CoPt₃: space group Pm-3m, 4 atoms in the primitive cell, 14.19 Å³ per atom, 18.85 g/cm³", "Neighbours: Co has 12 Pt at 2.72 Å [cuboctahedron]. Pt has 4 Co at 2.72 Å and 8 Pt at 2.72 Å [cuboctahedron]. The shortest Co–Co distance is 3.84 Å.", "Formation energy: −0.173 eV per atom, from ferromagnetic fcc Co (space group Fm-3m, not its usual form) and fcc Pt (space group Fm-3m).", "Magnetism: undecided, since an order that lay near or below parallel spins in rougher runs has no final run on this structure. The results here are for the lowest that has one, which is ferromagnetic, with a net moment of 2.72 μB per formula unit (μ₀M = 0.559 T). The moments within atomic spheres, whose radii are about 0.4 of each atom's shortest bond and so grow with it, are Co 2.22, Pt 0.19 μB.", "This is the lowest state found from six collinear starts. On the structure to which parallel spins first relaxed, rougher runs with fewer k-points give the states these energies in meV per Co, by the share of Co–Co pairs that are opposed: 1/3 at 3.83 Å, −639; 2/3 at 3.83 Å, −593; all at 3.83 Å, −27; parallel, 0. With each relaxed and with the full k-points, the best other state lies 12.2 meV per Co higher. The list leaves out the state without moments, which lies at +422.", "Parallel spins gain 640 meV per Co by a distortion that changes the crystal's symmetry, to which an opposed order led.", "Another order, which lay 27 meV per Co below parallel spins in the rougher runs, has no final run on this state's structure. So their lead may be smaller, and none is counted.", "The list is from before parallel spins gained 640 meV per Co, so its differences hold much of that gain, and aren't couplings of the spins.", "Band gap (MS2): none, so it is a metal. The density of states at the Fermi level, averaged over about 0.1 eV, is 0.72 per eV per atom. Its spin polarisation is 3%, in favour of the minority spin."], "on_the_method": {"caveats": ["Another order, which lay 27 meV per Co below parallel spins in the rougher runs, has no final run on this state's structure. So their lead may be smaller, and none is counted."]}}, "run_times": {"this_calculation": ["VASP, MS2 single point, 9 runs (light settings): from 52 s (4 atoms, 500 k-points) to 7.9 min (8 atoms, 216 k-points, spin-polarised) on 4 vCPUs, summing to 36 min.", "VASP, MS2 single point, 3 runs (spin-polarised): from 7.2 min to 9.2 min (both of those: 8 atoms, 384 k-points) on 16 vCPUs (AMD EPYC), summing to 25 min.", "The learned potential PET-OMat, finite-difference Hessian to precondition DFT's relaxation, 4 runs: from 8 s (4 atoms) to 9 s (8 atoms) on 4 vCPUs (Intel Xeon), summing to 33 s.", "VASP, MS2 relaxation, 4 runs (spin-polarised): from 4.4 min (4 atoms, 500 k-points, 3 steps) to 18 min (8 atoms, 192 k-points, 4 steps) on 16 vCPUs, summing to 44 min.", "VASP, MS2 single point with band energies (8 atoms, 384 k-points, bands at 121 k-points, spin-polarised): 17 min on 16 vCPUs (AMD EPYC).", "Together these used 25 vCPU-hours."]}}